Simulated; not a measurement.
{"material": "amorphous Zn₃₄In₃₀Zr₂₅Ga₁₁ oxide", "family": "amorphous oxide semiconductors", "design": {"base": "Zn", "second": "Ga", "second_percent": 11, "third": "Zr", "third_percent": 25, "fourth": "In", "fourth_percent": 30}, "nominal_atomic_percent": {"Ga": 4.48, "In": 12.22, "O": 59.27, "Zn": 13.85, "Zr": 10.18}, "method": "One cell of this glass, which learned potentials quenched from the melt and DFT then relaxed. One cell's values scatter about the glass's. Springs kept the hot anions from pairing. So fast a quench leaves more disorder than a real glass has, and the composition may really crystallise or unmix. VASP then calculated the cells in r²SCAN+rVV10 at one k-point, without spin. A learned potential proposes how the ions follow a strain or a field, and directions in which it slides are pinned. That can leave one cell's modulus a fifth too high. The moduli are Voigt's averages, an upper bound. Neighbours are counted within 1.32 times the cation's usual distance to its three nearest anions, and their means are over the cations. The mean bond length averages each kind of bond's median. The formation energy is from the elements' crystals and molecules, with no correction. The electrons' responses are plain r²SCAN's. The spectrum is of independent electrons on a finer mesh, with the empty bands raised by HSE06's shift. Tauc's line is fitted where α is 30,000 to 200,000 per cm, and no gap is given where it ends well below the cells' lowest transitions. The index is at 633 nm, from ε∞ in a finite field, with that spectrum's dispersion.", "check_against_measurements": {"summary": "Against measurements on dense films and bulk glasses of oxides and oxynitrides, this method's mean error, and its root-mean-square error in a change, were: density 1% low and 5% (45 cases); Young's modulus 18% low and 21% (29 cases); index 1% high and 3% (34 cases); dielectric constant κ 3% low and 37% (76 cases); Tauc gap 13% low and 23% (31 cases, and 1 with no value). Over amorphous materials of all sorts, they were 1% high and 2% for 50 bond lengths, and 1% high and 13% for 53 coordination numbers. No formation energy or thermal conductivity was compared.", "properties": {"density": {"bar": "met", "least_change_taken_as_resolved": "12%"}, "Young's modulus": {"bar": "missed, with an error in a change of 21% (23% among films), against a bar of 11% and 64% for predicting no change", "least_change_taken_as_resolved": "26%"}, "refractive index": {"bar": "missed, with an error in a change of 4.1% among films, against a bar of 3.5% and 19% for predicting no change", "least_change_taken_as_resolved": "7%"}, "dielectric constant κ": {"bar": "missed, with an error in a change of 37% (45% among films), against a bar of 15% and 90% for predicting no change", "least_change_taken_as_resolved": "57%"}, "mean bond length": {"bar": "missed, with an error in a change of 2.7% among films, against a bar of 2% and 22% for predicting no change", "least_change_taken_as_resolved": "4%"}, "mean coordination number": {"bar": "missed, with an error in a change of 13% (15% among films), against a bar of 10% and 69% for predicting no change", "least_change_taken_as_resolved": "17%"}}}, "atoms_in_the_cell": {"Ga": 5, "In": 11, "O": 57, "Zn": 13, "Zr": 10}, "density_g_per_cm3": 5.777, "youngs_modulus_gpa": 110.375, "mean_coordination": 5.051, "mean_bond_length_angstrom": 2.064, "formation_energy_ev_per_atom": -2.316, "bulk_modulus_gpa": 102.255, "shear_modulus_gpa": 41.806, "failures": [], "structure_from_the_learned_potential": {"cubic_cell_side_angstrom": 10.766, "positions_angstrom": {"Ga": [[6.634, 10.516, 9.757], [7.237, 5.436, 6.346], [1.38, 9.416, 10.422], [3.026, 7.804, 2.9], [3.966, 9.871, 8.492]], "In": [[7.333, 2.194, 1.137], [9.16, 8.874, 9.451], [6.341, 2.321, 4.525], [6.915, 9.604, 6.721], [10.556, 7.184, 1.705], [2.66, 6.19, 0.106], [4.552, 4.914, 4.62], [1.054, 0.827, 7.697], [10.091, 2.55, 2.829], [1.223, 10.234, 3.858], [9.003, 7.891, 4.487]], "O": [[8.424, 0.094, 9.519], [4.054, 7.028, 1.487], [9.857, 4.047, 8.711], [2.139, 7.973, 7.309], [1.839, 2.781, 6.996], [4.957, 3.342, 3.139], [7.376, 0.583, 5.137], [0.4, 10.645, 0.696], [7.385, 8.555, 3.139], [2.779, 9.494, 2.062], [7.247, 7.074, 5.541], [2.581, 4.2, 4.201], [5.821, 1.129, 10.763], [5.196, 0.091, 2.961], [7.168, 8.691, 8.698], [3.49, 4.448, 1.134], [10.65, 3.687, 4.537], [1.701, 4.801, 9.565], [2.812, 9.014, 4.594], [0.093, 7.273, 5.381], [3.134, 9.965, 10.124], [9.367, 2.572, 0.683], [4.106, 3.113, 8.545], [0.372, 9.757, 8.829], [0.629, 10.274, 5.976], [3.037, 0.206, 7.408], [7.043, 5.773, 8.169], [1.231, 7.689, 0.17], [8.916, 9.311, 6.134], [8.964, 4.882, 6.337], [1.187, 5.122, 6.523], [4.169, 5.903, 9.412], [6.573, 6.63, 0.277], [7.95, 0.326, 1.791], [6.203, 4.125, 5.618], [9.587, 6.073, 3.42], [5.292, 9.158, 5.515], [3.942, 5.751, 6.562], [4.528, 1.666, 5.496], [1.575, 6.604, 2.924], [4.183, 6.937, 4.214], [5.642, 0.08, 8.162], [0.72, 1.899, 9.564], [9.894, 7.382, 8.263], [10.243, 5.439, 0.664], [10.46, 8.838, 3.103], [3.456, 1.584, 0.948], [4.668, 8.253, 7.989], [10.212, 0.673, 3.624], [9.082, 8.456, 0.704], [6.348, 5.728, 3.109], [6.191, 3.775, 0.428], [2.399, 1.302, 3.705], [5.799, 9.297, 0.202], [1.058, 3.015, 1.599], [10.011, 1.683, 6.842], [7.95, 3.042, 3.12]], "Zn": [[2.599, 2.376, 5.299], [8.096, 4.954, 3.288], [7.192, 8.266, 1.207], [4.754, 2.76, 10.305], [1.633, 1.384, 0.428], [4.185, 10.621, 4.646], [6.028, 7.598, 4.102], [9.046, 5.725, 8.34], [9.85, 1.033, 10.264], [4.478, 1.617, 7.42], [9.613, 10.167, 1.935], [7.079, 10.477, 3.386], [9.442, 0.407, 5.479]], "Zr": [[10.461, 3.605, 6.731], [4.356, 10.459, 1.19], [5.397, 5.35, 1.397], [0.037, 3.901, 10.481], [0.286, 8.476, 6.947], [2.84, 4.593, 7.901], [3.72, 7.82, 6.159], [0.768, 5.527, 4.511], [5.865, 6.999, 9.188], [3.004, 2.969, 2.482]]}}, "structure_relaxed_by_dft": {"cubic_cell_side_angstrom": 10.72, "positions_angstrom": {"Ga": [[6.609, 10.462, 9.698], [7.21, 5.417, 6.331], [1.383, 9.385, 10.413], [3.004, 7.782, 2.877], [3.948, 9.817, 8.427]], "In": [[7.281, 2.183, 1.138], [9.142, 8.848, 9.397], [6.31, 2.283, 4.492], [6.881, 9.517, 6.684], [10.484, 7.148, 1.695], [2.649, 6.179, 0.124], [4.557, 4.873, 4.614], [1.058, 0.828, 7.665], [10.04, 2.533, 2.811], [1.204, 10.184, 3.809], [8.968, 7.844, 4.49]], "O": [[8.392, 0.106, 9.445], [4.07, 7.036, 1.47], [9.786, 4.019, 8.664], [2.169, 7.942, 7.32], [1.809, 2.773, 6.978], [4.96, 3.329, 3.092], [7.339, 0.564, 5.133], [0.387, 10.624, 0.709], [7.365, 8.496, 3.136], [2.714, 9.473, 2.024], [7.182, 7.084, 5.561], [2.58, 4.172, 4.196], [5.778, 1.107, 10.718], [5.164, 0.083, 2.946], [7.16, 8.63, 8.663], [3.467, 4.453, 1.144], [10.613, 3.642, 4.521], [1.678, 4.791, 9.545], [2.78, 8.957, 4.563], [0.139, 7.251, 5.346], [3.135, 9.925, 10.072], [9.314, 2.551, 0.681], [4.087, 3.109, 8.495], [0.387, 9.735, 8.797], [0.641, 10.24, 5.936], [3.032, 0.202, 7.334], [7.019, 5.717, 8.161], [1.198, 7.647, 0.16], [8.895, 9.257, 6.132], [8.966, 4.926, 6.267], [1.201, 5.109, 6.506], [4.127, 5.895, 9.35], [6.557, 6.58, 0.294], [7.88, 0.31, 1.77], [6.214, 4.074, 5.598], [9.554, 6.03, 3.424], [5.255, 9.13, 5.46], [3.977, 5.727, 6.538], [4.499, 1.692, 5.458], [1.569, 6.547, 2.872], [4.135, 6.88, 4.193], [5.628, 0.077, 8.099], [0.727, 1.914, 9.524], [9.896, 7.349, 8.232], [10.109, 5.421, 0.66], [10.397, 8.788, 3.093], [3.451, 1.596, 0.927], [4.694, 8.214, 7.93], [10.152, 0.664, 3.605], [9.044, 8.433, 0.689], [6.324, 5.706, 3.138], [6.153, 3.759, 0.408], [2.394, 1.282, 3.684], [5.765, 9.232, 0.186], [1.05, 3.028, 1.602], [9.945, 1.668, 6.84], [7.91, 3.002, 3.121]], "Zn": [[2.556, 2.369, 5.282], [8.061, 4.908, 3.342], [7.164, 8.228, 1.208], [4.711, 2.737, 10.253], [1.62, 1.399, 0.438], [4.12, 10.6, 4.622], [5.972, 7.577, 4.082], [9.013, 5.719, 8.3], [9.809, 1.04, 10.192], [4.484, 1.615, 7.379], [9.55, 10.125, 1.921], [7.05, 10.409, 3.387], [9.399, 0.399, 5.466]], "Zr": [[10.414, 3.581, 6.706], [4.345, 10.41, 1.165], [5.387, 5.318, 1.42], [0.011, 3.898, 10.432], [0.318, 8.446, 6.916], [2.838, 4.604, 7.881], [3.714, 7.784, 6.121], [0.772, 5.497, 4.485], [5.852, 6.964, 9.162], [2.99, 2.963, 2.47]]}}, "run_times": ["melt and quench on the learned potential PET-MAD-S 1.6 (with VASP's single points, to correct its pressure), 6 runs (96 to 103 atoms): 3,230 to 6,860 s each on 16 vCPUs (AMD EPYC).", "r²SCAN+rVV10 relaxation in VASP, 6 runs (96 to 103 atoms): 780 to 6,747 s each on 16 vCPUs (AMD EPYC).", "r²SCAN response to a field in VASP, 4 runs (98 to 103 atoms): 1,608 to 3,797 s each on 16 vCPUs (AMD EPYC).", "r²SCAN+rVV10 force constants in VASP, 4 runs (98 to 103 atoms): 1,339 to 2,216 s each on 16 vCPUs (AMD EPYC).", "r²SCAN+rVV10 elastic constants in VASP, 6 runs (96 to 103 atoms): 2,290 to 7,180 s each on 16 vCPUs (AMD EPYC, Intel Xeon).", "HSE06 levels in VASP, 4 runs (98 to 103 atoms): 232 to 293 s each on 16 vCPUs (AMD EPYC, Intel Xeon).", "r²SCAN optical spectrum in VASP, 4 runs (98 to 103 atoms): 1,110 to 3,000 s each on 16 vCPUs (AMD EPYC, Intel Xeon)."]}